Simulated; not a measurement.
{"material": "amorphous Sn₆₃In₃₇ oxide", "nominal_atomic_percent": {"In": 13.14, "O": 64.48, "Sn": 22.38}, "how_its_cells_were_made": "The learned potential PET-MAD-S 1.6 cooled 6 melts of about 101 atoms (starting temperature 3400 to 4100 K) at 74 to 91 K/ps, with its pressure corrected to DFT's, to 45% of their starting temperature, and then to 300 K in a few ps. VASP, in r²SCAN+rVV10 without spin, then relaxed each glass's atoms and volume at 0 K. Springs kept the hot anions from pairing. So fast a quench leaves more disorder than a real glass has, and the composition may really crystallise or unmix.", "cells": 6, "density": {"method": "The volume that VASP's r²SCAN+rVV10 gave after the learned potential's quench.", "known_error": "It was 4% from the measured density (root mean square) in 45 oxide glasses and dense films.", "g_per_cm3": 6.74}, "thermal_conductivity": {"method": "Calculated by the harmonic theory of Allen and Feldman, in r²SCAN+rVV10 without spin, by our plane-wave PAW DFT code. That relaxed each cell's atoms again at its volume, to 0.003 eV/Å, and found its force constants by perturbation theory, at 500 eV and Γ. They were interpolated to 4×4×4 wavevectors, with the long-ranged forces of the Born charges. A mode's diffusivity sums its couplings to the others by the heat flux, and we gave that sum's delta function a Gaussian's standard deviation of 1 to 1.1 meV, which is four spacings of the lower half of the modes. The modes have Bose–Einstein statistics, and the structure is frozen at every temperature. Anharmonicity, the long free paths of sound waves, any electrons' heat and a film's interfaces are left out.", "known_error": "It usually reads low, and it failed its check on films. For about 55 bulk oxide glasses at room temperature, it gave a median 0.8 of the measured value, and 0.65 to 1.1 for eight in ten. About a quarter of those were measured as diffusivities, which we multiplied by our own heat capacities. For 19 oxide and nitride films the median was 0.8 too, but that range was 0.5 to 1.6, and it predicted the changes between one laboratory's films no better than assuming none. In–Zn and In–Ga–Zn oxides read 0.45 to 0.75, and no oxide of Hf or Zr could be checked. Other temperatures are nearly unchecked, and the cold values can be much lower still, as Si₃N₄'s was at 100 K.", "numerical_tests": "In tests on three to fourteen oxide cells each, other k-points, a higher cutoff or HSE06 moved the value at 300 K by under 2%. Twice the atoms moved Al₂O₃'s by 2%, and SiO₂'s by −1 ± 8%. VASP's force constants, with our own sum, agreed within 3% in two cells.", "at_300_k_w_per_m_k": 0.813, "its_standard_error_over_the_cells": 0.01, "by_cell_at_300_k_w_per_m_k": {"1": 0.785, "2": 0.829, "3": 0.84, "4": 0.804, "5": 0.774, "6": 0.848}, "thermal_diffusivity_at_300_k_mm2_per_s": 0.328, "by_temperature_w_per_m_k": {"100 K": 0.442, "150 K": 0.588, "200 K": 0.691, "250 K": 0.763, "300 K": 0.813, "400 K": 0.875, "500 K": 0.909, "600 K": 0.929}}, "minimum_thermal_conductivity": {"method": "Cahill and Pohl's formula, for comparison, with the speeds of sound from Voigt's averages of VASP's r²SCAN+rVV10 elastic constants. For those a learned potential proposed how the ions follow a strain.", "known_error": "For about 75 oxides and nitrides, the value at 300 K was a median 1.0 times the measured one, and 0.7 to 1.6 for eight in ten. Such cells' Young's moduli average about a fifth under the measured ones, so the speeds are probably a tenth low.", "longitudinal_and_transverse_speeds_km_per_s": [5.18, 2.66], "at_300_k_w_per_m_k": 0.95, "at_high_temperature_w_per_m_k": 1.1}, "thermodynamics": {"method": "Our harmonic sums over the same r²SCAN+rVV10 modes of our DFT code, at constant volume.", "known_error": "They weren't checked against measurements. They leave out anharmonicity, expansion, the glass transition and the configurational entropy.", "heat_capacity_j_per_g_k": {"100 K": 0.157, "150 K": 0.233, "200 K": 0.292, "250 K": 0.335, "300 K": 0.367, "400 K": 0.408, "500 K": 0.431, "600 K": 0.444}, "vibrational_entropy_at_300_k_j_per_k_and_mole_of_atoms": 20.5, "zero_point_energy_mev_per_atom": 66.1}, "vibrations": {"method": "Our sums over the same harmonic r²SCAN+rVV10 modes and Allen–Feldman diffusivities of our DFT code, with the cells pooled. A participation ratio is 1 where all atoms share a mode's energy equally.", "known_error": "They weren't checked against measurements. In four cells of various glasses, VASP's wavenumbers agreed within about 5 cm⁻¹ (root mean square). So small a cell describes the lowest band poorly, and overstates a localised mode's participation ratio.", "columns": ["per cent of the modes", "their mean diffusivity in mm²/s", "per cent of the conductivity at 300 K", "their mean participation ratio at Γ", "per cent of the infrared intensity at Γ, by the Born charges of every cell"], "by_wavenumber_per_cm": {"0 to 50": [1.6, 0.925, 5.8, 0.15, 0.2], "50 to 100": [7.9, 0.509, 15.8, 0.26, 1.2], "100 to 150": [10.7, 0.435, 18.0, 0.31, 2.2], "150 to 200": [9.7, 0.396, 14.4, 0.37, 4.8], "200 to 250": [9.5, 0.314, 10.8, 0.39, 6.8], "250 to 300": [7.5, 0.243, 6.3, 0.37, 8.0], "300 to 350": [6.4, 0.209, 4.3, 0.32, 8.9], "350 to 400": [5.6, 0.199, 3.4, 0.26, 9.7], "400 to 450": [6.4, 0.244, 4.4, 0.26, 13.9], "450 to 500": [6.4, 0.283, 4.8, 0.28, 13.3], "500 to 550": [6.5, 0.271, 4.3, 0.28, 9.9], "550 to 600": [6.0, 0.249, 3.3, 0.26, 8.1], "600 to 650": [5.5, 0.226, 2.5, 0.23, 5.1], "650 to 700": [5.2, 0.159, 1.5, 0.16, 3.5], "700 to 750": [2.9, 0.1, 0.5, 0.09, 2.7], "750 to 800": [1.7, 0.047, 0.1, 0.04, 1.2], "800 to 850": [0.5, 0.006, 0.0, 0.03, 0.3], "850 to 900": [0.1, 0.008, 0.0, 0.01, 0.1]}}, "dielectric_response": {"method": "Perturbation theory in r²SCAN+rVV10 by our DFT code, on a shifted 2×2×2 mesh, with the ions' part from the harmonic modes at Γ. One soft mode can dominate that part in a cell, so these are medians over every cell.", "known_error": "These weren't themselves checked against measurements. In 356 oxide cells both constants were a median 2% above those of a method in VASP, whose static constant erred by about 25% against measured oxides. That one was 1.6 to 1.8 times too high for five of nine films with much La or Zr, and only 0.4 to 0.6 of the four highest measured constants, those of Nb₂O₅, SrTa₂O₆, LaLuO₃ and a bismuth borate.", "electronic_dielectric_constant": 4.38, "static_dielectric_constant": 16.5, "mean_born_charges_e": {"In": 3.38, "O": -2.11, "Sn": 4.07}}, "run_times": ["r²SCAN+rVV10 relaxation, perturbation theory with a field and Allen–Feldman sums in our DFT code, 6 runs (96 to 104 atoms): 551 to 775 s each on 16 vCPUs (AMD EPYC)."]}